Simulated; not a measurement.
{"formula": "MnPtSe4", "space_group": "C2/m", "property": "phonon spectrum", "method": {"name": "harmonic phonons by finite displacements in r²SCAN+rVV10", "program": "The DFT code for the forces and phonopy 4.13 for the interpolation, with our own scripts for the force constants and sums", "known_error": "In our tests on crystals that r²SCAN makes magnetic metals, the highest optical frequency at Γ, without any longitudinal shift, was typically 4% from the measured one and at worst 19% (12 crystals), but it gave a stable ferromagnet (hcp Co) a large imaginary mode in two programs."}, "notes": ["The force constants are from frozen waves at 6 distinct wavevectors, on a superlattice that is at least 7 Å across.", "The electrons are smeared by 0.15 eV, which weakens any anomaly that comes from the Fermi surface.", "The sums over the modes are given whether or not the crystal survives to each temperature, and leave out anharmonicity, thermal expansion, the electrons' part and the spins' part.", "The k-points can move a metal's low modes far: in our tests a denser mesh raised one by half in one metal, and made a large imaginary one real in another.", "An instability that the Fermi surface causes between the calculated wavevectors could be missed, as could a weak one to a uniform strain.", "The Debye temperature is that of a Debye spectrum with the same mean frequency, and can lie far from the usual one, which rests on the sound waves.", "The dispersion's lines are in the reciprocal axes of the conventional cell, and run from Γ up to the wave that doubles the primitive cell. A point with * is interpolated, which is least sure for the lowest branches, and can make a real mode imaginary. On a superlattice under 10 Å across, a low mode with * can be off by half or more, as one was in our test of HfVGe.", "Wavevectors q are in the reciprocal axes of the conventional cell.", "The values leave out spin–orbit coupling.", "The remaining notes are on the crystal's structure and ground state.", "Without a U, r²SCAN+rVV10 can turn an insulating sulfide or selenide with moments into a metal, as r²SCAN did GaV₄S₈ in our tests, though most such metals had no gap in HSE06 either.", "r²SCAN+rVV10 can give a metal moments that are too large, or that the real one lacks, and can choose the wrong order."], "caution": "Some of these results are doubtful; see the notes after them.", "structure": {"cell": {"a": 12.758, "b": 3.653, "c": 6.301, "beta": 119.75}, "sites": [["Mn", "2a", 0, 0, 0], ["Pt", "2d", 0, 0.5, 0.5], ["Se", "4i", 0.1217, 0, 0.4539], ["Se", "4i", 0.3768, 0, 0.0399]], "relaxed_in": "r²SCAN+rVV10", "starting_structure": "a calculated one from the Alexandria database"}, "values": {"has_imaginary_modes": false, "highest_frequency_cm-1": 279, "optical_frequencies_at_gamma_cm-1": [78, 79, 131, 139, 150, 169, 174, 177, 205, 208, 213, 218, 225, 260, 279], "frequencies_at_zone_boundary_cm-1": {"q = (1, 0, 0)": [27, 28, 36, 91, 99, 125, 136, 148, 169, 173, 174, 204, 208, 220, 222, 229, 261, 278], "q = (0, 0, 1/2)": [35, 40, 53, 53, 82, 97, 140, 170, 174, 176, 184, 200, 204, 211, 215, 218, 263, 270], "q = (1, 0, 1/2)": [48, 60, 60, 66, 84, 102, 146, 170, 174, 181, 182, 198, 201, 220, 222, 222, 263, 270], "q = (1/2, 1/2, 1/2)": [67, 85, 102, 105, 130, 133, 140, 145, 162, 168, 171, 203, 207, 208, 220, 232, 256, 270], "q = (1/2, 1/2, 0)": [76, 84, 105, 108, 124, 129, 149, 158, 170, 171, 176, 199, 201, 202, 218, 228, 254, 261]}, "dispersion_cm-1": {"(ζ, 0, 0)": {"ζ = 0": [0, 0, 0, 78, 79, 131, 139, 150, 169, 174, 177, 205, 208, 213, 218, 225, 260, 279], "ζ = 1/4*": [10, 11, 14, 80, 82, 132, 137, 150, 169, 174, 176, 205, 207, 214, 219, 225, 260, 279], "ζ = 1/2*": [19, 20, 26, 85, 89, 132, 134, 149, 169, 173, 175, 206, 206, 217, 220, 227, 260, 278], "ζ = 3/4*": [25, 26, 33, 89, 96, 127, 136, 148, 169, 173, 174, 205, 208, 219, 222, 228, 261, 278], "ζ = 1": [27, 28, 36, 91, 99, 125, 136, 148, 169, 173, 174, 204, 208, 220, 222, 229, 261, 278]}, "(0, ζ, 0)": {"ζ = 0": [0, 0, 0, 78, 79, 131, 139, 150, 169, 174, 177, 205, 208, 213, 218, 225, 260, 279], "ζ = 1/4*": [40, 59, 87, 95, 120, 125, 145, 148, 166, 169, 171, 196, 203, 216, 218, 241, 246, 267], "ζ = 1/2*": [76, 85, 106, 113, 120, 128, 150, 157, 167, 171, 178, 199, 200, 204, 217, 228, 254, 260], "ζ = 3/4*": [46, 61, 89, 96, 117, 120, 153, 153, 165, 171, 178, 196, 206, 216, 220, 241, 248, 267], "ζ = 1": [27, 28, 36, 91, 99, 125, 136, 148, 169, 173, 174, 204, 208, 220, 222, 229, 261, 278]}, "(0, 0, ζ)": {"ζ = 0": [0, 0, 0, 78, 79, 131, 139, 150, 169, 174, 177, 205, 208, 213, 218, 225, 260, 279], "ζ = 1/8*": [4, 15, 28, 76, 76, 128, 133, 159, 171, 174, 177, 204, 208, 212, 217, 224, 260, 277], "ζ = 1/4*": [11, 30, 54, 67, 70, 114, 136, 167, 173, 174, 179, 201, 207, 212, 216, 222, 262, 274], "ζ = 3/8*": [23, 42, 53, 62, 73, 103, 139, 170, 174, 174, 183, 200, 205, 211, 215, 219, 263, 271], "ζ = 1/2": [35, 40, 53, 53, 82, 97, 140, 170, 174, 176, 184, 200, 204, 211, 215, 218, 263, 270]}}, "density_of_states": {"bin_width_cm-1": 20, "percent_of_modes": [0, 2, 4, 7, 8, 7, 6, 8, 17, 6, 17, 5, 5, 7]}, "mean_frequency_cm-1": 162, "mean_frequency_by_element_cm-1": {"Mn": 209, "Pt": 137, "Se": 157}, "debye_temperature_of_the_mean_frequency_K": 311, "widest_gap_cm-1": 0, "zero_point_energy_meV_per_atom": 30.2, "vibrational_free_energy_meV_per_atom": {"50 K": 30, "100 K": 25, "200 K": 6, "298 K": -25, "600 K": -162, "1000 K": -404}, "vibrational_entropy_J_per_K_mol_atoms": {"50 K": 3.9, "100 K": 11.9, "200 K": 25.4, "298 K": 34.5, "600 K": 51.4, "1000 K": 64.0}, "isochoric_heat_capacity_J_per_K_mol_atoms": {"50 K": 7.2, "100 K": 16.0, "200 K": 22.0, "298 K": 23.5, "600 K": 24.6, "1000 K": 24.8}, "isochoric_specific_heat_at_298_K_J_per_g_K": 0.25, "mean_on_site_force_constant_N_per_m": {"Mn": 159, "Pt": 272, "Se": 128}, "rms_displacement_along_one_axis_at_298_K_Å": {"Mn": 0.099, "Pt": 0.086, "Se": 0.098}, "rms_displacement_along_one_axis_at_0_K_Å": {"Mn": 0.044, "Pt": 0.03, "Se": 0.041}, "rms_displacement_by_axis_at_298_K_Å": {"Mn": {"a": 0.113, "b": 0.088, "c": 0.089}, "Pt": {"a": 0.1, "b": 0.069, "c": 0.076}, "Se": {"a": 0.106, "b": 0.089, "c": 0.09}}}, "ground_state": {"method": "r²SCAN+rVV10", "program": "dft", "energy_above_hull_meV_per_atom": 26, "magnetic_order": "antiferromagnetic"}, "notes_on_the_results": {"notes": ["The zone's boundary is listed only where a wave doubles the cell. The softest mode there has 52% of its kinetic energy on Se and 38% on Pt, and moves the atoms mostly along b.", "The spectrum has no gap wider than 6 cm⁻¹.", "The displacements are rough, since they rest on long waves that slide layers, chains or molecules past one another.", "The forces are those of its calculated antiferromagnetic order at 0 K."]}, "run_times": {"this_property": ["r²SCAN+rVV10 single point, 58 runs (spin-polarised): from 38 s (12 atoms, 384 k-points) to 4.8 min (24 atoms, 192 k-points) on 16 vCPUs (AMD EPYC), summing to 2.4 h.", "phonopy, phonon spectrum and thermal properties from given force constants (6 atoms): 2 s on 4 vCPUs (AMD EPYC).", "phonopy, phonon density of states from given force constants (6 atoms): 2 s on 4 vCPUs (AMD EPYC).", "phonopy, phonon dispersion from given force constants (6 atoms): 1 s on 4 vCPUs (AMD EPYC).", "Together these used 38 vCPU-hours."]}}